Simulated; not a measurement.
{"formula": "Cu3Al", "space_group": "Pm-3m", "property": "dilute substitutional solute", "of": {"solute": "Sn"}, "method": {"name": "r²SCAN supercell, relaxed in a fixed cell and corrected for its strain", "program": "dft", "known_error": "In pure non-magnetic metals, plain r²SCAN missed 22 measured heats of solution by 0.13 eV on average and up to 0.5, 32 changes of volume by 0.6 Å³ and up to 3.8, with transition metals' the worst, and 18 bindings with a vacancy by 0.07 eV and up to 0.2, and all three heats at saturation were 0.3 to 0.7 eV too high; no compound was checked."}, "notes": ["One atom of Sn took the place of one of Al or Cu in a supercell of 64 atoms that repeats every 10.3 Å, and the atoms were relaxed in the fixed cell. Each of two unlike sites was calculated.", "No site between the atoms was calculated. Each relaxation kept its starting symmetry, so a lower form with less would have been missed. Zero-point motion and the entropy of vibrations are left out."], "caution": "Some of these results are doubtful; see the notes after them.", "structure": {"cell": {"a": 3.642}, "sites": [["Cu", "3c", 0, 0.5, 0.5], ["Al", "1a", 0, 0, 0]], "relaxed_in": "r²SCAN", "starting_structure": "an ordered model of a disordered alloy, made by putting other elements into a structure from the Materials Project or the Crystallography Open Database and relaxing it with the learned potential PET-OMat"}, "values": {"replaces": "Al", "heat_of_solution_from_its_element_eV": 0.61, "chemical_potential_of_the_replaced_atom_for_that_heat_from_its_element_eV": -0.61, "heat_of_solution_at_saturation_eV": 0.61, "change_of_volume_Å3_per_solute_atom": 7.8}, "ground_state": {"method": "r²SCAN", "program": "dft", "energy_above_hull_meV_per_atom": 11, "magnetic_order": "none"}, "notes_on_the_results": {"notes": ["Its heat of solution on Al is 0.61 eV, counted from grey Sn (space group Fd-3m). That is for the growth of the host that favours the solute most, with a chemical potential, counted from the element at 0 K, of −0.61 eV for Al, in equilibrium with solid Cu₁₀Al₃ (structure by analogy). It would be 1.55 eV on Cu, in the growth that favours each. None of the compounds of Sn that were calculated would form first in that growth, so the heat at saturation is the same. The higher that is, the less dissolves. r²SCAN puts grey tin about 0.1 eV too low beside the metal, which raises a heat that is counted from it.", "Relaxing moves the nearest atoms: 12 Cu by 0.07 Å outwards on average. By the cell's stress and the host's bulk modulus, each atom of Sn would swell the crystal by 7.8 Å³, or 64% of a mean atom's volume. For the fixed cell's strain, 0.02 eV has been taken off its energy there. For so large a misfit, larger cells changed the heats by up to 0.2 eV in our tests. No moment was put on the solute.", "The remaining notes are on the crystal's structure and ground state.", "The crystal lies 11 meV per atom above another structure of this formula, one from the Materials Project in space group Pmmn."]}, "run_times": {"this_property": ["Choice of a supercell: 3 s on 16 vCPUs (AMD EPYC).", "r²SCAN single point, 3 runs (4 atoms, 3,456 k-points): 7 to 11 s each on 4 vCPUs (AMD EPYC), summing to 27 s.", "r²SCAN single point, 4 runs (64 atoms): from 30 s (3×3×3 k-mesh, spin-polarised) to 89 s (6×6×6 k-mesh) on 16 vCPUs (AMD EPYC), summing to 3.6 min.", "r²SCAN relaxation in a fixed cell, 4 runs (64 atoms, 3×3×3 k-mesh): from 18 s (4 steps) to 38 s (5 steps) on 16 vCPUs (AMD EPYC), summing to 1.8 min.", "Together these used 88 vCPU-minutes.", "Its runs, timed or not, include those on the perfect crystal, but not any shared ones behind its elements' energies and its competing phases."]}}